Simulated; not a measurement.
{"formula": "Nb6PtAu", "space_group": "Pm-3", "property": "electric field gradients and quadrupole couplings", "method": {"name": "r²SCAN", "program": "dft", "known_error": "In our tests on 74 crystals, 83 quadrupole couplings of various elements lay typically 10% from the measured ones, and within 25% four times in five, though small ones can be far off."}, "notes": ["The gradients are for atoms at rest. Vzz is the tensor's principal value of largest size. A coupling is the size of eQVzz/h, for the isotope's tabulated quadrupole moment Q (Stone, IAEA, INDC(NDS)-0833, 2021).", "Spin–orbit coupling is left out, which can move the gradients at and beside Pt and Au. In our tests it moved some heavy elements' by next to nothing, and Bi's in Bi₂Se₃ by over half."], "structure": {"cell": {"a": 5.194}, "sites": [["Nb", "6f", 0.2457, 0, 0.5], ["Pt", "1a", 0, 0, 0], ["Au", "1b", 0.5, 0.5, 0.5]], "relaxed_in": "r²SCAN", "starting_structure": "a calculated one from the Materials Project"}, "values": {"sites": {"Nb": {"Vzz_1e21_V_per_m2": 7.5, "asymmetry": 0.41, "Vzz_axis": "along ⟨100⟩ (towards a neighbouring Nb)", "isotope": "93Nb", "quadrupole_coupling_size_MHz": 58.1, "highest_NQR_line_MHz": 9.54}, "Pt": {"Vzz_1e21_V_per_m2": 0.0}, "Au": {"Vzz_1e21_V_per_m2": 0.0}}}, "ground_state": {"method": "r²SCAN", "program": "dft", "energy_above_hull_meV_per_atom": 12, "magnetic_order": "none"}, "notes_on_the_results": {"notes": ["By Löwdin's projections, Nb's d orbitals hold 4.35 electrons, and dxy + dx²−y² − (dxz + dyz)/2 − dz² is −0.33, with z along the axis of Vzz. These counts move charge from anions to cations, so they compare only between sites with like neighbours, and to about 0.03 electron. A positive imbalance makes Vzz more positive, but uneven p orbitals, which aren't counted, often outweigh it."]}, "run_times": {"this_property": ["r²SCAN single point with electric field gradients (8 atoms, 2,662 k-points): 9 s on 16 vCPUs (AMD EPYC).", "r²SCAN single point with electric field gradients (8 atoms, 1,372 k-points): 18 s on 4 vCPUs (AMD EPYC).", "r²SCAN single point (8 atoms, 686 k-points): 14 s on 4 vCPUs (Intel Xeon).", "Together these used 4.5 vCPU-minutes."]}}